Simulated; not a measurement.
{"property": "how strain changes a point defect's energies", "host": "fcc Ag", "formula": "Ag", "defect": "Zr on a site of Ag", "symbol": "Zr_Ag", "method": "Plane-wave PAW DFT, in a supercell of 108 sites with 6×6×6 k-points, Methfessel–Paxton smearing of 0.2 eV and the defect's own symmetry, at 0 K and without vibrations, dispersion or spin–orbit coupling. It started on that site and was rattled and relaxed, and no other site was searched. PBEsol relaxed the atoms to 0.005 eV/Å without strain, and to 0.01 at each strain of the series. r²SCAN and RPBE each moved the atoms again, without strain. Each method has its own lattice and elastic constants, and its cutoff's middle is 390 eV in PBEsol, 450 eV in r²SCAN and 390 eV in RPBE. Each relaxed cell was searched for lower electronic states of that symmetry. A strained one starts from the unstrained structure and magnetic order, so another form may come lower under strain. Dipoles come from the stress less the perfect supercell's, averaged over the defect's own symmetry.", "known_error": "On about 4×4×4 k-points the main method (PBEsol, or RPBE in Fe, Co and Ni) missed 63 measured volumes of solutes and vacancies in elemental metals by just over 25% of their mean size on average, with every clear sign right, which narrowly fails a mark that was set beforehand. It was worst in iron and for both vacancies that were checked, whose contractions came out about twice the measured ones. No compound was checked. The series' departures from straight lines depend on the k-mesh, and are unsure.", "definitions": "Strain and stress are positive in tension. The conventional cell's a lies along x and its b in the plane of x and y, and tensors are listed as xx, yy, zz, yz, xz and xy. The elastic dipole is minus the formation energy's slope in the strain, with the atoms' chemical potentials fixed. The relaxation volume is that energy's slope in the pressure, where 1 Å³ is 6.24 meV/GPa. It's the crystal's change of volume at a fixed number of sites. An atom's listed neighbours are only its nearest, and may leave out bonds that are over about a tenth longer. Under biaxial strain the crystal is a film on the named plane with a free face, and under uniaxial stress a bar along the named direction with free sides, both by linear elasticity.", "notes": ["In this host even 6×6×6 k-points leave a solute's relaxation volume somewhat uncertain. "], "host_crystal": {"space_group": "Fm-3m", "a_b_c_Å": {"PBEsol": [4.054, 4.054, 4.054], "r²SCAN": [4.105, 4.105, 4.105], "RPBE": [4.211, 4.211, 4.211]}, "volume_per_atom_Å3": {"PBEsol": 16.65, "r²SCAN": 17.29, "RPBE": 18.67}, "bulk_modulus_GPa": {"PBEsol": 119, "r²SCAN": 103, "RPBE": 74}, "elastic_constants_in_PBEsol_GPa": {"C11": 144, "C12": 106, "C44": 53}}, "structure_in_PBEsol": {"point_group_within_0.04_Å": "m-3m", "in_words": "One Zr has 12 Ag at 2.89 Å, and lies on a site of Ag, which in the perfect crystal has 12 neighbours at a mean 2.87 Å.", "nearest_atoms_Å": ["Zr 0.00 0.00 0.00", "Ag 0.00 -2.04 2.04", "Ag -2.04 2.04 0.00", "Ag -2.04 0.00 2.04", "Ag 0.00 2.04 2.04", "Ag 2.04 -2.04 0.00", "Ag -2.04 0.00 -2.04", "Ag 0.00 2.04 -2.04", "Ag 2.04 2.04 0.00", "Ag 2.04 0.00 -2.04", "Ag -2.04 -2.04 0.00", "Ag 2.04 0.00 2.04", "Ag 0.00 -2.04 -2.04"]}, "Bader_charges_and_volumes_in_PBEsol": "Zr +1.51 e and 14.4 Å³", "elastic_dipole_eV": {"PBEsol": [3.7, 3.7, 3.7, 0.0, 0.0, 0.0], "r²SCAN": [3.0, 3.0, 3.0, 0.0, 0.0, 0.0], "RPBE": [1.5, 1.5, 1.5, 0.0, 0.0, 0.0]}, "relaxation_volume_Å3": {"PBEsol": 5.0, "r²SCAN": 4.6, "RPBE": 3.3}, "slopes_of_the_formation_energy": {"meV_per_%_of_biaxial_strain": {"(1 1 1)": {"PBEsol": -42, "r²SCAN": -32, "RPBE": -18}}, "meV_per_%_of_strain_under_uniaxial_stress": {"[1 0 0]": {"PBEsol": -6, "r²SCAN": -4, "RPBE": -2}}}, "agreement_of_the_methods": "Each of the defect's volumes and slopes has 3 methods. Of the 2 that aren't close to zero, they agree on every sign, and their range is a median 46% of the largest size.", "series_in_PBEsol": {"hydrostatic_pressure": {"volume_change_%": [-1.5, 0.0, 1.5], "pressure_GPa": [1.87, 0.0, -1.7], "defect": {"change_in_formation_energy_meV": [58, 0, -54], "mean_distance_from_Zr_to_its_12_nearest_Ag_Å": [2.878, 2.892, 2.907]}}, "biaxial_strain_on_(1 1 1)": {"strain_%": [-2.0, -1.0, 0.0, 1.0, 2.0], "stress_GPa": [-4.72, -2.18, 0.0, 1.84, 3.35], "volume_change_per_unit_strain": 1.12, "defect": {"change_in_formation_energy_meV": [96, 47, 0, -34, -60], "mean_distance_from_Zr_to_its_12_nearest_Ag_Å": [2.871, 2.882, 2.892, 2.903, 2.913]}}, "uniaxial_stress_along_[1 0 0]": {"strain_%": [-1.0, 0.0, 1.0], "stress_GPa": [-0.51, 0.0, 0.56], "volume_change_per_unit_strain": 0.15, "defect": {"change_in_formation_energy_meV": [5, 0, -7], "mean_distance_from_Zr_to_its_12_nearest_Ag_Å": [2.891, 2.892, 2.894]}}}, "run_times": ["PBEsol relaxation, in the DFT code (108 atoms): 241 s on 16 vCPUs (Intel Xeon).", "PBEsol relaxation and search for lower states of the perfect supercell, in the DFT code (108 atoms): 148 s on 16 vCPUs (AMD EPYC).", "PBEsol relaxation and search for lower states, in the DFT code (108 atoms): 230 s on 16 vCPUs (AMD EPYC).", "PBEsol relaxations and searches for lower states under strain of the perfect supercell, in the DFT code, 2 runs (108 atoms): 435 to 941 s each on 16 vCPUs (AMD EPYC).", "PBEsol relaxations and searches for lower states under strain, in the DFT code, 2 runs (108 atoms): 505 to 910 s each on 16 vCPUs (AMD EPYC).", "PBEsol relaxations and searches for lower states under strain of the perfect supercell, in the DFT code, in which at least one calculation stopped for want of memory (108 atoms): 2,046 s on 16 vCPUs (AMD EPYC).", "PBEsol relaxations and searches for lower states under strain of the perfect supercell, in the DFT code (108 atoms): 1,536 s on 32 vCPUs (Intel Xeon).", "PBEsol relaxations and searches for lower states under strain, in the DFT code, in which at least one calculation stopped for want of memory (108 atoms): 1,051 s on 16 vCPUs (AMD EPYC).", "PBEsol relaxations and searches for lower states under strain, in the DFT code (108 atoms): 2,019 s on 32 vCPUs (Intel Xeon).", "r²SCAN relaxation and search for lower states of the perfect supercell, in the DFT code (108 atoms): 431 s on 16 vCPUs (AMD EPYC).", "r²SCAN relaxation and search for lower states, in the DFT code (108 atoms): 483 s on 16 vCPUs (AMD EPYC).", "RPBE relaxation and search for lower states of the perfect supercell, in the DFT code (108 atoms): 187 s on 16 vCPUs (AMD EPYC).", "RPBE relaxation and search for lower states, in the DFT code (108 atoms): 1,062 s on 16 vCPUs (Intel Xeon)."]}